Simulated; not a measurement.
{"material": "GaN with Li on 12.5% of the cation sites and Nb on 12.5% of the cation sites, stress-free", "wanted": "its permittivity, stiffness and piezoelectric constants", "series": ["GaN with n Li on cation sites and n Nb on cation sites, in a cell of 48 formula units, stress-free: the number n changes", "GaN with 6 Li on cation sites and 6 X on cation sites, in a cell of 48 formula units, stress-free: the element X changes"], "method": "Plane-wave PAW DFT in our DFT code, at 0 K, in a neutral periodic cell of 48 formula units, Ga36Li6Nb6N48, with a smooth cutoff centred at 570 eV (510 in HSE06). Structures were searched with the learned potential PET-MAD, and relaxed on the forces of r²SCAN+rVV10. The cations are in one fixed quasi-random arrangement. The cell's a and c are relaxed, and it keeps its hexagonal shape. Values in r²SCAN, PBEsol, LDA and HSE06 are each relaxed again in that functional, on its own lattice. Gaps are between the last filled and the first empty level on four k-points that include Γ, after a search for lower electronic states. Optical permittivities and Born charges are by perturbation theory, on k-points that our DFT code refines. The ions' harmonic response, the stiffness and the Berry phases are by finite differences on a shifted 2×2×2 k-mesh, and in HSE06 on those four points.", "definitions": "Permittivities are relative and at fixed strain, stiffnesses are at fixed field, and piezoelectric constants are the proper ones. All are those of one domain, with no part from moving walls, hopping defects or a change of phase. Axis 3 is c, from a cation to the anion that it bonds along c, and the tensors are averaged about it. d33f = e33/C33 and e31f = e31 − e33·C13/C33 are a clamped film's, kt² = e33²/(e33² + ε₀·ε33·C33), and the sound speed is the longitudinal one at open circuit. The effective polar frequency is that at which one vibration with all the Born charges' strength would give the ions' part of the permittivity. The shifts are means along axis 3, for a field or a strain along it, and linearity is tested only there. Coordinations are Hoppe's effective ones.", "known_errors": ["Mean errors of r²SCAN+rVV10 against measurements at room temperature, with marks that were set beforehand: undoped wurtzites' stiffness, 5% on 15 values (mark 10%); undoped wurtzites' piezoelectric constants, 17% on 6 values (mark 20%); undoped wurtzites' static permittivity, 8% on 5 values (mark 15%); d33 in wurtzite alloys other than AlScN, 57% on 4 values (mark 30%), which misses; their gain in d33, 37% on 6 changes with doping (mark 50%); wurtzites' optical permittivity, 12% on 11 values (mark 10%) and 37% on 5 changes with doping (mark 50%), which misses.", "For GaN alone, the sizes were off by these amounts: static permittivity +0 to +1% (2 values); stiffness −2 to +5% (5 values); optical permittivity +1% (1 value).", "Most alloys' measured values are films' or resonators', and laboratories differ by up to about half, so that error may not all be the method's. Strained films, GaN's piezoelectric constants and hosts other than AlN, GaN and ZnO weren't checked against measurements.", "Against denser k-meshes, in three alloys, the semilocal permittivities, stiffnesses and e33 moved by 0.2% at most, and the shears' e by under 2%.", "In 8 polar cells VASP, along our DFT code's patterns of shifts, differed on average by 12.6% in the ions' part of ε33, 1.2% in e33 and 0.3% in C33.", "In 12 nitride alloys, the standard deviation between two or three quasi-random arrangements was 0 to 8% in e33, 1 to 12% in d33f and 0 to 5% in ε33."], "doubts": ["Some of these results are doubtful; see the notes after them."], "phases": {"wurtzite": {"static_permittivity_33": {"r²SCAN+rVV10": 27.5, "r²SCAN": 29.07, "HSE06": 24.49}, "static_permittivity_11": {"r²SCAN+rVV10": 12.26, "r²SCAN": 12.28, "HSE06": 11.7}, "optical_permittivity_33": {"r²SCAN+rVV10": 6.81, "r²SCAN": 6.72, "HSE06": 5.9}, "optical_permittivity_11": {"r²SCAN+rVV10": 6.35, "r²SCAN": 6.28, "HSE06": 5.65}, "e33_C_per_m2": {"r²SCAN+rVV10": -0.1, "r²SCAN": -0.49, "HSE06": -0.54}, "e31_C_per_m2": {"r²SCAN+rVV10": -0.6, "r²SCAN": -0.54, "HSE06": -0.54}, "e15_C_per_m2": {"r²SCAN+rVV10": -0.2, "r²SCAN": -0.16, "HSE06": -0.17}, "d33_pm_per_V": {"r²SCAN+rVV10": 0.8, "r²SCAN": -1.4, "HSE06": -1.7}, "d31_pm_per_V": {"r²SCAN+rVV10": -1.7, "r²SCAN": -1.1, "HSE06": -1.0}, "d15_pm_per_V": {"r²SCAN+rVV10": -2.5, "r²SCAN": -2.1, "HSE06": -2.0}, "d33f_pm_per_V": {"r²SCAN+rVV10": -0.44, "r²SCAN": -2.16, "HSE06": -2.48}, "e31f_C_per_m2": {"r²SCAN+rVV10": -0.56, "r²SCAN": -0.35, "HSE06": -0.33}, "thickness_coupling_kt2_percent": {"r²SCAN+rVV10": 0.0, "r²SCAN": 0.4, "HSE06": 0.6}, "C33_GPa": {"r²SCAN+rVV10": 235, "r²SCAN": 225, "HSE06": 217}, "C11_GPa": {"r²SCAN+rVV10": 278, "r²SCAN": 275, "HSE06": 280}, "C12_GPa": {"r²SCAN+rVV10": 127, "r²SCAN": 123, "HSE06": 123}, "C13_GPa": {"r²SCAN+rVV10": 89, "r²SCAN": 85, "HSE06": 85}, "C44_GPa": {"r²SCAN+rVV10": 79, "r²SCAN": 79, "HSE06": 82}, "sound_speed_along_c_km_per_s": {"r²SCAN+rVV10": 6.47, "r²SCAN": 6.36, "HSE06": 6.25}, "gap_eV": {"r²SCAN+rVV10": 0.39, "r²SCAN": 0.4, "PBEsol": 0.23, "LDA": 0.17, "HSE06": 1.25}, "lattice_constants_A": {"r²SCAN+rVV10": [3.246, 5.093], "r²SCAN": [3.253, 5.112], "PBEsol": [3.25, 5.099], "LDA": [3.22, 5.046], "HSE06": [3.253, 5.109]}, "no_value": {"PBEsol": "Its gap is under 0.3 eV, so no response was calculated.", "LDA": "Its gap is under 0.3 eV, so no response was calculated."}, "what_explains_them_in_r²SCAN+rVV10": {"c_over_a": 1.569, "mean_u": 0.3933, "least_and_most_buckling_of_a_column_A": [0.17, 0.67], "volume_per_cation_site_A3": 23.24, "density_g_per_cm3": 5.629, "by_element": {"Ga": {"coordination": 3.8, "bond_A": 1.939, "bader_charge_e": 1.65, "born_charge_11_33_e": [2.74, 2.88], "shift_against_N_pm_per_MV_per_cm": 0.54, "shift_against_N_pm_per_percent_of_strain": 0.73}, "Nb": {"coordination": 3.8, "bond_A": 1.957, "bader_charge_e": 2.37, "born_charge_11_33_e": [4.2, 5.12], "shift_against_N_pm_per_MV_per_cm": 1.71, "shift_against_N_pm_per_percent_of_strain": -0.95}, "Li": {"coordination": 3.7, "bond_A": 2.021, "bader_charge_e": 0.87, "born_charge_11_33_e": [0.94, 1.01], "shift_against_N_pm_per_MV_per_cm": 1.07, "shift_against_N_pm_per_percent_of_strain": -0.2}, "N": {"coordination": 3.8, "bond_A": 1.955, "bader_charge_e": -1.65, "born_charge_11_33_e": [-2.7, -2.93]}}, "largest_shear_stress_that_the_held_shape_leaves_GPa": 0.5, "effective_polar_frequency_11_33_per_cm": [497, 287], "ions'_part_of_the_permittivity_33": {"linear": 20.69, "between fields of ±1 MV/cm": 20.23}, "with_the_ions_clamped": {"e33_C_per_m2": -0.7, "C33_GPa": 397}, "ions'_part_of_e33_C_per_m2": {"linear": 0.6, "between strains of ±0.5%": 0.6}}}}, "changes": {"from": "GaN, stress-free", "the wurtzite phase's static permittivity along c": {"r²SCAN+rVV10": 16.96, "r²SCAN": 18.44, "HSE06": 14.21, "methods_agree_on_the_sign": "yes"}, "the wurtzite phase's e33, in C/m²": {"r²SCAN+rVV10": -0.89, "r²SCAN": -1.22, "HSE06": -1.31, "methods_agree_on_the_sign": "yes"}, "the wurtzite phase's d33 with its plane clamped, in pm/V": {"r²SCAN+rVV10": -2.4, "r²SCAN": -3.98, "HSE06": -4.4, "methods_agree_on_the_sign": "yes"}, "the wurtzite phase's thickness coupling kt², in %": {"r²SCAN+rVV10": -1.6, "r²SCAN": -1.0, "HSE06": -1.0, "methods_agree_on_the_sign": "yes"}, "the wurtzite phase's C33, in GPa": {"r²SCAN+rVV10": -169, "r²SCAN": -174, "HSE06": -184, "methods_agree_on_the_sign": "yes"}}, "r²SCAN+rVV10_structure_of_the_wurtzite_phase": {"cell_A": [[9.739, 0.0, 0.0], [0.0, 11.246, 0.0], [0.0, 0.0, 10.186]], "fractional_positions": {"Ga": "0.9958 0.9998 0.0047; 0.1668 0.2460 0.0006; 0.0075 0.1609 0.2564; 0.1632 0.4063 0.2542; 0.0012 0.9971 0.5071; 0.1691 0.2397 0.5120; 0.0026 0.1673 0.7542; 0.1637 0.4098 0.7520; 0.9994 0.4979 0.9989; 0.0029 0.6726 0.2633; 0.1706 0.9257 0.2617; 0.9978 0.5005 0.5105; 0.1657 0.7580 0.5207; 0.9867 0.6603 0.7484; 0.1775 0.9389 0.7462; 0.3384 0.1666 0.2533; 0.4965 0.3994 0.2551; 0.4962 0.2398 0.5311; 0.3307 0.4946 0.9997; 0.5080 0.7600 0.9857; 0.4996 0.9354 0.2528; 0.4948 0.7666 0.5134; 0.4945 0.9192 0.7593; 0.8328 0.2423 0.9988; 0.6549 0.1622 0.2532; 0.6636 0.9972 0.5042; 0.8327 0.2388 0.5072; 0.6762 0.1570 0.7519; 0.8301 0.4119 0.7544; 0.6640 0.4994 0.9875; 0.8318 0.7578 0.9995; 0.8313 0.9299 0.2564; 0.6682 0.4989 0.5146; 0.8376 0.7577 0.5075; 0.6674 0.6689 0.7504; 0.8335 0.9194 0.7597", "Nb": "0.1694 0.7524 0.9302; 0.4963 0.2501 0.9322; 0.3262 0.6712 0.2235; 0.3304 0.4982 0.4960; 0.8339 0.4126 0.2484; 0.6687 0.6699 0.2502", "Li": "0.3420 0.0017 0.0041; 0.3358 0.0017 0.4983; 0.3261 0.1569 0.7441; 0.5028 0.4271 0.7424; 0.3502 0.6588 0.7405; 0.6647 0.9959 0.0033", "N": "0.0013 0.0003 0.1952; 0.1640 0.2487 0.1925; 0.9997 0.1644 0.4444; 0.1567 0.4174 0.4428; 0.9994 0.0023 0.6970; 0.1566 0.2527 0.6950; 0.9999 0.1662 0.9466; 0.1641 0.4183 0.9456; 0.0002 0.5022 0.1968; 0.1597 0.7529 0.1923; 0.0007 0.6651 0.4527; 0.1542 0.9089 0.4471; 0.9966 0.4965 0.6981; 0.1619 0.7468 0.7243; 0.9921 0.6621 0.9471; 0.1599 0.9152 0.9468; 0.3302 0.0033 0.2030; 0.5024 0.2489 0.1792; 0.3368 0.1895 0.4413; 0.5082 0.4184 0.4469; 0.3399 0.9927 0.6875; 0.5104 0.2487 0.7222; 0.3297 0.1743 0.9486; 0.4961 0.4264 0.9474; 0.3297 0.4942 0.2053; 0.5031 0.7546 0.1984; 0.3286 0.6710 0.4322; 0.5115 0.9128 0.4366; 0.3176 0.4954 0.6736; 0.5100 0.7493 0.6935; 0.3377 0.6651 0.9867; 0.5008 0.9132 0.9435; 0.6697 0.0035 0.1994; 0.8358 0.2490 0.1976; 0.6630 0.1690 0.4485; 0.8343 0.4138 0.4383; 0.6714 0.9966 0.6928; 0.8357 0.2492 0.6949; 0.6740 0.1662 0.9434; 0.8331 0.4140 0.9519; 0.6632 0.4982 0.1946; 0.8366 0.7517 0.1981; 0.6745 0.6631 0.4366; 0.8346 0.9177 0.4457; 0.6807 0.5061 0.6963; 0.8341 0.7526 0.6950; 0.6716 0.6649 0.9502; 0.8426 0.9137 0.9452"}}, "notes_on_the_results": {"doubts": ["In r²SCAN+rVV10 and r²SCAN the wurtzite phase's gap is under 0.6 eV, where a functional's error in the gap can weigh heavily on the responses.", "The methods disagree widely on the wurtzite phase's d33 with its plane clamped, in pm/V: from -2.48 to -0.44."]}, "run_times": ["one phase's search with PET-MAD, and its r²SCAN+rVV10 relaxations in our DFT code, 2 runs (96 atoms): 414 to 583 s each on 8 vCPUs (Intel Xeon).", "r²SCAN+rVV10 relaxations and responses to fields and strains, for 1 phase, in our DFT code (96 atoms): 4,091 s on 16 vCPUs (Intel Xeon).", "the phases relaxed again in r²SCAN, in our DFT code, with steps from PET-MAD (96 atoms): 138 s on 8 vCPUs (Intel Xeon).", "r²SCAN relaxations and responses to fields and strains, for 1 phase, in our DFT code (96 atoms): 3,663 s on 16 vCPUs (Intel Xeon).", "the phases relaxed again in PBEsol, in our DFT code, with steps from PET-MAD (96 atoms): 81 s on 8 vCPUs (Intel Xeon).", "PBEsol relaxations and responses to fields and strains, for 1 phase, in our DFT code (96 atoms): 48 s on 16 vCPUs (Intel Xeon).", "the phases relaxed again in LDA, in our DFT code, with steps from PET-MAD (96 atoms): 131 s on 8 vCPUs (Intel Xeon).", "LDA relaxations and responses to fields and strains, for 1 phase, in our DFT code (96 atoms): 54 s on 16 vCPUs (Intel Xeon).", "HSE06 relaxations and responses to fields and strains, for 1 phase, in our DFT code (96 atoms): 14,710 s on 16 vCPUs (Intel Xeon)."]}